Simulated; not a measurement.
{"material": "amorphous Sb₅₂Te₄₈", "nominal_atomic_percent": {"Sb": 52.0, "Te": 48.0}, "how_its_cells_were_made": "A learned potential (a NEP) cooled 6 melts of about 100 atoms (starting temperature 1200 K) at 2.1 to 6.3 K/ps, under 0.3 GPa, and another, PET-MAD, annealed them. VASP, in r²SCAN+rVV10 without spin, then relaxed each glass's atoms and volume at 0 K. The melts were cooled under a load, which was chosen to bring six trial glasses near their measured densities. So fast a quench leaves more disorder than a real glass has, and the composition may really crystallise or unmix.", "cell": "Number 6 of 6. One cell's values scatter about the glass's.", "atoms_in_the_cell": {"Sb": 52, "Te": 48}, "structure": {"method": "A learned potential's quench, last relaxed in r²SCAN+rVV10 by our DFT code.", "cubic_cell_side_angstrom": 15.131, "positions_angstrom": {"Sb": [[10.24, 5.52, 0.18], [13.69, 6.09, 1.07], [8.32, 10.95, 7.95], [11.53, 1.65, 4.88], [8.79, 9.66, 3.57], [15.11, 6.97, 9.55], [9.0, 0.12, 3.44], [0.94, 1.68, 3.29], [2.41, 8.4, 1.28], [6.86, 14.91, 7.24], [3.07, 7.57, 11.5], [4.69, 8.05, 7.55], [5.03, 1.44, 3.59], [13.13, 1.2, 8.91], [15.02, 8.06, 13.47], [14.41, 10.15, 0.24], [10.67, 11.57, 14.94], [2.27, 7.44, 6.05], [7.49, 1.72, 15.05], [0.88, 12.34, 6.69], [5.68, 3.54, 7.34], [11.55, 0.44, 14.47], [3.55, 13.08, 3.16], [0.77, 11.42, 11.54], [4.92, 13.61, 14.06], [12.25, 12.25, 7.46], [12.3, 4.05, 3.29], [14.11, 1.64, 6.19], [2.36, 9.69, 13.28], [6.06, 5.48, 14.48], [11.78, 9.2, 0.96], [7.06, 5.08, 10.63], [14.89, 12.69, 13.95], [3.36, 1.84, 14.95], [12.67, 6.63, 7.96], [11.37, 7.65, 13.73], [12.97, 9.53, 4.24], [4.19, 14.07, 8.2], [10.1, 3.47, 6.65], [14.59, 3.6, 14.94], [10.03, 14.07, 10.18], [14.46, 11.71, 2.91], [1.06, 1.27, 13.28], [7.97, 4.49, 3.38], [1.54, 3.4, 11.27], [7.47, 2.04, 5.05], [6.36, 1.0, 11.26], [8.65, 6.76, 8.71], [6.94, 9.53, 14.61], [10.8, 11.48, 4.53], [3.85, 5.74, 4.27], [6.04, 10.82, 3.88]], "Te": [[8.08, 6.99, 1.27], [4.22, 1.52, 9.36], [11.85, 4.03, 8.88], [5.85, 7.43, 12.35], [10.5, 14.83, 7.5], [5.21, 10.74, 6.55], [14.31, 4.97, 11.46], [10.63, 11.3, 9.86], [10.99, 7.53, 10.09], [1.57, 14.53, 1.72], [4.47, 5.32, 9.27], [3.73, 11.68, 0.63], [14.33, 4.41, 5.32], [8.19, 11.52, 1.17], [12.15, 2.93, 13.3], [7.21, 8.97, 9.64], [3.4, 3.15, 5.72], [9.71, 9.08, 6.38], [1.91, 10.91, 4.09], [8.57, 4.39, 13.33], [6.44, 5.97, 5.48], [2.84, 14.29, 12.15], [9.21, 9.31, 12.87], [2.51, 14.71, 6.08], [6.16, 11.57, 12.54], [6.62, 14.77, 1.79], [1.43, 5.25, 7.69], [2.81, 6.23, 14.66], [8.97, 14.95, 13.41], [0.47, 6.87, 2.94], [12.77, 13.86, 12.48], [8.2, 2.5, 9.73], [13.73, 9.57, 11.39], [4.94, 8.19, 2.74], [11.6, 13.08, 2.13], [14.02, 9.81, 6.88], [13.66, 1.67, 1.83], [9.68, 2.35, 1.58], [7.64, 13.11, 5.25], [5.56, 3.69, 1.93], [0.82, 1.84, 9.03], [10.44, 5.74, 4.98], [14.34, 13.48, 9.01], [2.02, 3.75, 1.53], [4.69, 3.39, 12.85], [13.95, 13.55, 5.17], [7.18, 13.56, 9.87], [3.26, 9.57, 9.48]]}}, "density": {"method": "The volume that VASP's r²SCAN+rVV10 gave after the learned potential's quench.", "known_error": "It was about 4% under the measured density in 32 chalcogenide glasses and films.", "g_per_cm3": 5.97}, "thermal_conductivity": {"method": "Calculated by the harmonic theory of Allen and Feldman, in r²SCAN+rVV10 without spin, by our plane-wave PAW DFT code. That relaxed the cell's atoms again at its volume, to 0.003 eV/Å, and found its force constants by perturbation theory, at 300 eV and Γ. They were interpolated to 4×4×4 wavevectors, with the long-ranged forces of the Born charges. A mode's diffusivity sums its couplings to the others by the heat flux, and we gave that sum's delta function a Gaussian's standard deviation of 0.27 meV, which is four spacings of the lower half of the modes. The modes have Bose–Einstein statistics, and the structure is frozen at every temperature. Anharmonicity, the long free paths of sound waves, any electrons' heat and a film's interfaces are left out.", "known_error": "It usually reads low, and it failed its check on changes. For about 35 chalcogenide glasses and films at room temperature, it gave a median of about 0.75 of the measured value, and 0.6 to 1.15 for eight in ten. Most bulk selenides read about 0.7, as did Ge₂Sb₂Te₅, the best-measured film, while one laboratory's films and two Te-rich glasses mostly read high. It followed the changes among bulk Ge–Ga–Se glasses, but among like tellurides it did worse than assuming none. Other temperatures are unchecked, and many such glasses soften or crystallise below 600 K.", "at_300_k_w_per_m_k": 0.16, "along_x_y_and_z_at_300_k_w_per_m_k": [0.156, 0.157, 0.168], "by_temperature_w_per_m_k": {"100 K": 0.15, "150 K": 0.156, "200 K": 0.158, "250 K": 0.16, "300 K": 0.16, "400 K": 0.161, "500 K": 0.161, "600 K": 0.161}}, "dielectric_response": {"method": "Perturbation theory in r²SCAN+rVV10 by our DFT code, on one shifted k-point, with the ions' part from the harmonic modes at Γ. One soft mode can dominate that part in a cell.", "known_error": "These weren't checked against measurements, and defect levels in a quenched cell's gap can inflate them. In 99 chalcogenide cells the electronic constant was a median 6% above that of a method in VASP, and the static one 9%. In this cell, the program warned that the k-points may be too few for this response.", "electronic_dielectric_constant": 23.2, "static_dielectric_constant": 52.7, "mean_born_charges_e": {"Sb": 2.25, "Te": -2.43}}, "notes_on_the_results": {"remarks": ["6 of the 6 melts showed Bragg peaks at first, and ended amorphous only when cooled again, faster."]}, "run_times": ["r²SCAN+rVV10 relaxation, perturbation theory with a field and Allen–Feldman sums in our DFT code (100 atoms): 3,199 s on 16 vCPUs (AMD EPYC)."]}